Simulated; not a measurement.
{"fragment": "BBB", "formula": "B3", "face": "CoSi₂(111)", "about": "Part of a survey of atoms and small clusters of C, B, Si and P, some with N or O, which a precursor or co-reactant might leave in the thermal atomic layer deposition of CoSi2 on itself. The slab was cut from the crystal at rev-vdW-DF2's lattice (a = 5.349 Å), and is 10.7 Å thick, with its lowest 50% of atoms held and Si outermost. In rev-vdW-DF2 it had the lowest surface energy of 18 endings of 9 low-index faces that aren't polar, each in its smallest cell, at chemical potentials midway between those of the film's equilibria with its two neighbouring solids. In rev-vdW-DF2's tests of this slab with Cl, CO and an adatom, a finer k-mesh than the energies' moved an energy of adsorption by up to 0.02 eV (1.6%), a wider cell (where the site was the same) by 0.01 eV (1.2%), and more held layers by 0.09 eV (7.5%), where the percentages are of those energies' mean size.", "method": "Plane-wave PAW DFT. rev-vdW-DF2 made the structures and vibrations, from starts that learned potentials proposed, and r²SCAN+rVV10, optB88-vdW and RPBE are single points on those structures. optB88-vdW is close kin to rev-vdW-DF2, so their agreement shows little, and RPBE has no dispersion, so it binds large fragments too weakly. A star marks what is adsorbed. Each fragment is alone in its cell on a clean face, where a film that grows is crowded and rough. Energies are electronic, with no zero-point energy unless they say so. The slab is Co36Si72, with its lowest 54 atoms held, in a cell of 1.12 nm² by 25 Å, with a dipole correction. Its k-mesh is 2×2 shifted for structures and 3×3 shifted for energies, which are extrapolated from a Gaussian smearing of 0.2 eV. Each energy had a search for lower electronic states. rev-vdW-DF2's also tested for a magnet, and the other methods have spin only where it found one. Free molecules and solids were relaxed in rev-vdW-DF2 too, in cells and meshes of their own, and each method has one cutoff for them and the slab. Atoms count as bonded within 1.22 times the sum of their covalent radii plus 0.1 Å, and hollows of different stacking aren't told apart. Wavenumbers are with the slab held still, so by the reduced mass the stretch of a bond to one of its atoms is too low, by up to about half where that atom is much the lighter.", "search": "The learned potential PET-MAD relaxed 112 starts, which were made by docking it at random sites. It then tried 64 changes to the lowest. Another learned potential relaxed 144 more starts. DFT relaxed 3 of the proposed structures.", "known_errors": ["Against 9 binding energies of H, O and small molecules on Ru, Rh and Ir, derived from measurements, the mean absolute error was 0.33 eV (29% of the mean size) in rev-vdW-DF2, 0.49 (43%) in r²SCAN+rVV10, 0.33 (29%) in optB88-vdW and 0.29 (25%) in RPBE. In rev-vdW-DF2, all of them were too strong. RPBE's error is mostly that of NH₃ and two alkanes, which it binds too weakly or not at all. In rev-vdW-DF2, 7 differences between them of over 0.2 eV (0.61 on average) were 25% off, and 100% had the right sign. So rev-vdW-DF2 missed our pass mark (0.2 eV and 25%, with differences under 50% off and 85% right in sign). Trends between faces are barely tested. No measured case had a halogen, a precursor or a large ligand, or was on Mo or a compound.", "No measured case had B, Si, P, a bare cluster or a C–C scission, and the error in an energy of formation grows with each atom.", "A random 75 early fragments were searched again, about three times as hard and from another seed. In rev-vdW-DF2 that found a state over 0.1 eV lower (3% of a mean formation energy) in 6 of them, by at most 0.8 eV. The larger ones among them had had about 50 to 65 starts on PET-MAD, where later ones have 112."], "first_starts_that_became_something_else_on_PET-MAD": {"cyclo[BBB]*": 43}, "formation_energy_eV": {"reaction": "3 BH3(g) → BBB* + 4.5 H2(g)", "rev-vdW-DF2": -1.13, "r²SCAN+rVV10": -1.2, "optB88-vdW": -0.69, "RPBE": -0.66, "range": "0.54 eV, 59% of their mean size (0.51 eV without RPBE)", "signs": "agree"}, "formation_energy_per_atom_eV": {"rev-vdW-DF2": -0.38, "r²SCAN+rVV10": -0.4, "optB88-vdW": -0.23, "RPBE": -0.22}, "in_rev-vdW-DF2": {"bonded": "B to 1 Co and 1 Si; B to 1 Co and 2 Si; B to 2 Co and 4 Si", "bonds_to_the_slab_Å": {"B1–Si(s)": [1.98], "B1–Co(s)": [2.04], "B2–Si(s)": [2.17, 2.17], "B2–Co(s)": [2.27], "B3–Si(s)": [2.02, 2.19, 2.47, 2.47], "B3–Co(s)": [2.19, 2.19]}, "own_bonds_Å": {"B1–B2": 1.57, "B2–B3": 1.68}, "bader_charge_e": -1.59, "bader_charges_e": {"B1": -0.58, "B2": -0.53, "B3": -0.48}, "work_function_eV": {"clean": 5.15, "with_it": 5.17}, "d_band_centre_of_the_bonded_atoms_when_clean_eV": -1.26, "largest_move_of_a_slab_atom_Å": 0.31, "wavenumbers_cm-1": "216 238 331 335 373 408 487 809 1203", "poses_and_their_eV_above_it_on_the_structures_mesh": [["B to 1 Co and 1 Si; B to 1 Co and 2 Si; B to 2 Co and 4 Si", 0.0], ["B to 1 Co and 1 Si (×2); B to 1 Co and 2 Si", 0.08]], "structure_Å": "B1 0.00 0.00 1.17; B2 -1.36 0.79 1.19; B3 -2.70 1.56 0.53; Co(s) -0.43 0.24 -0.81; Si(s) 1.49 -0.86 0.19; Si(s) -2.31 -0.84 0.10; Si(s) -0.43 2.42 0.10; Si(s) -2.26 1.31 -1.60; Co(s) -4.15 0.35 -0.59; Co(s) -2.38 3.41 -0.59; Si(s) -4.42 2.55 0.20"}, "run_times": ["a search for a fragment's poses with the learned potential PET-MAD (111 atoms): 579 s on 16 vCPUs (AMD EPYC).", "relaxations with a learned potential, and not DFT (111 atoms): 17 s on one shared H100.", "rev-vdW-DF2 relaxation of a slab, 4 runs (108 to 111 atoms): 32 to 209 s each on 16 vCPUs (AMD EPYC, Intel Xeon).", "rev-vdW-DF2 single point on a slab, with a search for lower electronic states, 4 runs (108 to 111 atoms): 21 to 392 s each on 16 vCPUs (AMD EPYC).", "r²SCAN+rVV10 single point on a slab, with a search for lower electronic states, 2 runs (108 to 111 atoms): 135 to 335 s each on 16 vCPUs (AMD EPYC).", "optB88-vdW single point on a slab, with a search for lower electronic states, 2 runs (108 to 111 atoms): 38 to 48 s each on 16 vCPUs (AMD EPYC).", "RPBE single point on a slab, with a search for lower electronic states, 2 runs (108 to 111 atoms): 31 to 35 s each on 16 vCPUs (AMD EPYC).", "rev-vdW-DF2 force constants of an adsorbate by finite differences in the DFT code (111 atoms): 382 s on 16 vCPUs (Intel Xeon)."]}